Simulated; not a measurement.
{"material": "Ce(001) on MoB(112) (α-MoB structure)", "family": "metal films on borides", "design": {"metal": "Ce(001)", "substrate": "MoB(112)"}, "method": "The DFT code. r²SCAN+rVV10 with PAW at 450 eV, with spin where the film is Fe, Co, Ni or Cr. A film of four planes (six for Ga, Sb and Bi) is strained to share a cell with the ceramic's slab, usually of up to 140 atoms. PET-MAD picks the best of 16 placings, and DFT relaxes the ceramic's upper half and the film's two nearest planes, with the rest of the film rigid. Each material's crystal and surface energy were calculated once beforehand, and aren't among a design's timed runs.", "check_against_measurements": {"summary": "The work of adhesion was compared with published wetting, mostly read at second hand (Samsonov 1973, Passerone 2006 and 2007, and others). Nearly all is of liquid drops, whose works were divided by 0.78, the median ratio of the liquids' measured tensions to the calculated surface energies. On 18 pairs, changes were 1.21 J/m² off, against 1.36 for predicting none. All 18 were calculated to wet fully, though 13 were measured at over 90°, perhaps on oxidised faces. Each value is then twice the metal's surface energy, whatever the substrate. With one disputed pair, Cu on TiB₂, the method is no better than predicting no change. The height is unchecked. Those pairs are all on TiB₂, ZrB₂ and HfB₂, so the other borides are unchecked, as are films of Sb, Bi and compounds.", "properties": {"work of adhesion": {"bar": "missed, with an error in a change of 1.21 J/m² where at most 0.45 was allowed, and 55% of signs right where 80% were needed", "least_change_taken_as_resolved": "1.3 J/m²"}}}, "no_result": "A structure did not settle.", "run_times": ["search of a film's placings with PET-MAD (140 atoms): 86 s on 16 vCPUs (AMD EPYC).", "r²SCAN+rVV10 relaxation of a slab, 8 runs (44 to 140 atoms): 4,934 to 5,745 s each on 16 vCPUs (AMD EPYC, Intel Xeon).", "r²SCAN+rVV10 relaxation of a slab (96 atoms): 95 s on 16 vCPUs (AMD EPYC)."]}